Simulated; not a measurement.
{"formula": "Ni3RuSi4", "space_group": "Pm", "property": "Bader charges", "method": {"name": "r²SCAN, with Bader's analysis of the density", "program": "our DFT code", "known_error": "In our tests on over 100 crystals, our DFT code's and VASP's mean charges of an element differed by 0.01 e in the median, and by about 0.3 e at most, in perchlorates, where our DFT code's match a calculation with all the electrons."}, "notes": ["Sites are numbered by element in the order of the structure's list, and are given only where an element's atoms differ by 0.05 e or more.", "A Bader charge is not an oxidation state: in a salt it's usually smaller, and in an alloy it also counts how the atoms share the space.", "Our own script averages the atoms' charges, and gives any maximum of the density on a bond between two like atoms of a non-metal or metalloid to those atoms.", "Electrons between the atoms, as in an electride, count as an atom's unless the density has a maximum there."], "structure": {"cell": {"a": 5.389, "b": 3.056, "c": 5.982, "beta": 89.87}, "sites": [["Ni", "1a", 0, 0, 0], ["Ni", "1a", 0.4945, 0, 0.1054], ["Ni", "1b", 0.5053, 0.5, 0.4893], ["Ru", "1b", 0.0048, 0.5, 0.6107], ["Si", "1a", 0.3228, 0, 0.7377], ["Si", "1a", 0.814, 0, 0.3542], ["Si", "1b", 0.1833, 0.5, 0.2323], ["Si", "1b", 0.6838, 0.5, 0.8737]], "relaxed_in": "r²SCAN", "starting_structure": "a calculated one, made by putting other elements into a structure from the Materials Project or the Crystallography Open Database and relaxing it with the learned potential PET-OMat"}, "values": {"mean_charges_e": {"Ni": -0.42, "Ru": -0.86, "Si": 0.53}, "charges_of_unlike_sites_e": {"Ni1": -0.48, "Ni2": -0.47, "Ni3": -0.31, "Si1": 0.49, "Si2": 0.59, "Si3": 0.54, "Si4": 0.51}, "mean_basin_volumes_Å3": {"Ni": 12.0, "Ru": 16.4, "Si": 11.5}}, "ground_state": {"method": "r²SCAN", "program": "our DFT code", "energy_above_hull_meV_per_atom": 7, "magnetic_order": "none"}, "run_times": {"this_property": ["Our DFT code, r²SCAN single point with Bader charges (8 atoms, 864 k-points): 24 s on 16 vCPUs (AMD EPYC)."]}}